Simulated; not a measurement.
{"material": "amorphous B₂Hf₂O₇ on 4H-SiC", "family": "amorphous insulators on GaN and silicon carbide", "design": {"channel": "4H-SiC", "host": "Hf", "guest": "B", "share": 0.5, "nitrogen": 0}, "what": "one periodic stack of amorphous B₂Hf₂O₇ and 4H-SiC(0001), with two interfaces", "formula": "Hf18B18C120H24O75Si120", "method": "Quenched from the melt with the learned potential PET-MAD, and partly relaxed in r²SCAN with the channel's inner planes held. The barriers use this stack's line-up, HSE06 edges for the channel, and dielectric-dependent PBE0 edges for the vibrating glass. The channel is two mirrored halves, whose backs are capped with hydrogen and face each other across a gap.", "check_against_measurements": {"summary": "Barriers for holes were compared with 18 photoemission values from three groups, mostly of simple oxides on GaN. A change of insulator within one group's values was 0.63 eV off, against 1.03 eV for predicting no change, but among the metal oxides alone it was hardly better than predicting no change. Barriers for electrons failed the same check (1.6 eV off, no better than no change), and oxynitrides, the interface's own dipole and the other properties are unchecked.", "properties": {"barrier for holes": {"bar": "missed, with an error in a change of 0.63 eV, where 0.5 was allowed and predicting no change gives 1.03", "least_change_taken_as_resolved": "0.65 eV"}}, "failed": {"barrier for electrons": "an error in a change of 1.63 eV, against a bar of 0.50 and 1.60 for predicting no change"}}, "known_limit": "Against 12 measured cases on GaN and SiC, ten of this method's conduction edges were within about 0.8 eV, as often high as low. MgO's was about 3 eV too low, and that of an oxide of Al and Ti 1.5 eV too high. So a change in the barrier for electrons between insulators was no better than predicting none.", "caveats": ["By our own rule, a cell is partly crystallised if its cations' strongest Bragg peak is over half a perfect crystal's. Glassy ones have 0.15 to 0.4 of it, and some lie between.", "The hybrid's gaps of these glasses can miss those of real films by about 2 eV either way. Silica's is 9.9 eV against a measured 8.9 (Afanas'ev and Stesmans, 2000), and MgO's barriers on GaN are 2.3 eV for holes and 0.1 for electrons, against a measured 1.2 and 2.8 (Supardan and colleagues, 2019)."], "against_photoemission": "This very pair wasn't compared. In the check's Al₂Hf₂O₇ on 4H-SiC, the insulator's conduction edge over the channel's valence edge is 0.24 eV below one group's measured value, and the barrier for holes is 1.01 eV above one group's measured value. In the check's HfO₂ on 4H-SiC, the insulator's conduction edge over the channel's valence edge is 0.23 eV above one group's measured value, and the barrier for holes is 0.57 eV above one group's measured value. This design may miss by another amount.", "quench_ps": 13.8, "partly_crystallised": false, "strongest_bragg_peak_of_the_cations": 0.208, "barriers_ev": {"electrons": 2.276, "holes": 1.908}, "r2scan_gap_at_one_k_point_ev": 3.038, "largest_force_left_ev_angstrom": 0.035, "structure_from_learned_potential": {"lattice_angstrom": [[9.228, 5.328, 0.0], [-9.228, 5.328, 0.0], [0.0, 0.0, 45.546]], "sites_fractional": [["Si", 0.9998, 0.5036, 0.6023], ["Si", 0.1659, 0.8362, 0.6024], ["Si", 0.9997, 0.0027, 0.6019], ["Si", 0.1618, 0.3321, 0.6015], ["Si", 0.333, 0.6683, 0.6011], ["Si", 0.3384, 0.1732, 0.6032], ["Si", 0.5012, 0.5037, 0.6021], ["Si", 0.6663, 0.8407, 0.601], ["Si", 0.4983, 0.0017, 0.6008], ["Si", 0.6673, 0.3355, 0.6015], ["Si", 0.8311, 0.672, 0.6023], ["Si", 0.837, 0.1731, 0.5996], ["C", 0.166, 0.669, 0.5882], ["C", 0.3321, 0.0033, 0.5886], ["C", 0.1681, 0.1684, 0.5889], ["C", 0.3313, 0.4996, 0.589], ["C", 0.4984, 0.8347, 0.5874], ["C", 0.5026, 0.3375, 0.5878], ["C", 0.6655, 0.6719, 0.5881], ["C", 0.8348, 0.0048, 0.5874], ["C", 0.6675, 0.1688, 0.5878], ["C", 0.8338, 0.5043, 0.589], ["C", 0.9999, 0.836, 0.5884], ["C", 0.0011, 0.3393, 0.5869], ["Si", 0.1662, 0.6669, 0.5466], ["Si", 0.3326, 0.0006, 0.5468], ["Si", 0.1671, 0.1668, 0.5469], ["Si", 0.3328, 0.4996, 0.5467], ["Si", 0.4996, 0.8332, 0.5461], ["Si", 0.5004, 0.334, 0.5465], ["Si", 0.6664, 0.6674, 0.5465], ["Si", 0.8337, 0.0006, 0.5461], ["Si", 0.6667, 0.1671, 0.5462], ["Si", 0.8335, 0.501, 0.5468], ["Si", 0.0001, 0.8338, 0.5467], ["Si", 0.0005, 0.3348, 0.5459], ["C", 0.1667, 0.5, 0.5327], ["C", 0.3333, 0.8333, 0.5327], ["C", 0.1667, 1.0, 0.5327], ["C", 0.3333, 0.3333, 0.5327], ["C", 0.5, 0.6667, 0.5327], ["C", 0.5, 0.1667, 0.5327], ["C", 0.6667, 0.5, 0.5327], ["C", 0.8333, 0.8333, 0.5327], ["C", 0.6667, 1.0, 0.5327], ["C", 0.8333, 0.3333, 0.5327], ["C", 0.0, 0.6667, 0.5327], ["C", 0.0, 0.1667, 0.5327], ["Si", 0.1667, 0.5, 0.4911], ["Si", 0.3333, 0.8333, 0.4911], ["Si", 0.1667, 1.0, 0.4911], ["Si", 0.3333, 0.3333, 0.4911], ["Si", 0.5, 0.6667, 0.4911], ["Si", 0.5, 0.1667, 0.4911], ["Si", 0.6667, 0.5, 0.4911], ["Si", 0.8333, 0.8333, 0.4911], ["Si", 0.6667, 1.0, 0.4911], ["Si", 0.8333, 0.3333, 0.4911], ["Si", 0.0, 0.6667, 0.4911], ["Si", 0.0, 0.1667, 0.4911], ["C", 0.1667, 0.6667, 0.4773], ["C", 0.3333, 0.0, 0.4773], ["C", 0.1667, 0.1667, 0.4773], ["C", 0.3333, 0.5, 0.4773], ["C", 0.5, 0.8333, 0.4773], ["C", 0.5, 0.3333, 0.4773], ["C", 0.6667, 0.6667, 0.4773], ["C", 0.8333, 0.0, 0.4773], ["C", 0.6667, 0.1667, 0.4773], ["C", 0.8333, 0.5, 0.4773], ["C", 0.0, 0.8333, 0.4773], ["C", 0.0, 0.3333, 0.4773], ["Si", 0.1667, 0.6667, 0.4358], ["Si", 0.3333, 0.0, 0.4358], ["Si", 0.1667, 0.1667, 0.4358], ["Si", 0.3333, 0.5, 0.4358], ["Si", 0.5, 0.8333, 0.4358], ["Si", 0.5, 0.3333, 0.4358], ["Si", 0.6667, 0.6667, 0.4358], ["Si", 0.8333, 0.0, 0.4358], ["Si", 0.6667, 0.1667, 0.4358], ["Si", 0.8333, 0.5, 0.4358], ["Si", 0.0, 0.8333, 0.4358], ["Si", 0.0, 0.3333, 0.4358], ["C", 1.0, 0.5, 0.4221], ["C", 0.1667, 0.8333, 0.4221], ["C", 0.0, 0.0, 0.4221], ["C", 0.1667, 0.3333, 0.4221], ["C", 0.3333, 0.6667, 0.4221], ["C", 0.3333, 0.1667, 0.4221], ["C", 0.5, 0.5, 0.4221], ["C", 0.6667, 0.8333, 0.4221], ["C", 0.5, 1.0, 0.4221], ["C", 0.6667, 0.3333, 0.4221], ["C", 0.8333, 0.6667, 0.4221], ["C", 0.8333, 0.1667, 0.4221], ["Si", 1.0, 0.5, 0.3806], ["Si", 0.1667, 0.8333, 0.3806], ["Si", 0.0, 0.0, 0.3806], ["Si", 0.1667, 0.3333, 0.3806], ["Si", 0.3333, 0.6667, 0.3806], ["Si", 0.3333, 0.1667, 0.3806], ["Si", 0.5, 0.5, 0.3806], ["Si", 0.6667, 0.8333, 0.3806], ["Si", 0.5, 1.0, 0.3806], ["Si", 0.6667, 0.3333, 0.3806], ["Si", 0.8333, 0.6667, 0.3806], ["Si", 0.8333, 0.1667, 0.3806], ["C", 0.1667, 0.6667, 0.3667], ["C", 0.3333, 0.0, 0.3667], ["C", 0.1667, 0.1667, 0.3667], ["C", 0.3333, 0.5, 0.3667], ["C", 0.5, 0.8333, 0.3667], ["C", 0.5, 0.3333, 0.3667], ["C", 0.6667, 0.6667, 0.3667], ["C", 0.8333, 0.0, 0.3667], ["C", 0.6667, 0.1667, 0.3667], ["C", 0.8333, 0.5, 0.3667], ["C", 0.0, 0.8333, 0.3667], ["C", 0.0, 0.3333, 0.3667], ["H", 0.1667, 0.6667, 0.3432], ["H", 0.3333, 0.0, 0.3432], ["H", 0.1667, 0.1667, 0.3432], ["H", 0.3333, 0.5, 0.3432], ["H", 0.5, 0.8333, 0.3432], ["H", 0.5, 0.3333, 0.3432], ["H", 0.6667, 0.6667, 0.3432], ["H", 0.8333, 0.0, 0.3432], ["H", 0.6667, 0.1667, 0.3432], ["H", 0.8333, 0.5, 0.3432], ["H", 0.0, 0.8333, 0.3432], ["H", 0.0, 0.3333, 0.3432], ["Si", 0.0044, 0.5099, 0.0019], ["Si", 0.1681, 0.8343, 0.0019], ["Si", 0.9979, 0.0016, 0.998], ["Si", 0.166, 0.3371, 1.0], ["Si", 0.3364, 0.6682, 0.0013], ["Si", 0.3298, 0.1683, 0.9981], ["Si", 0.5012, 0.5031, 0.0004], ["Si", 0.6651, 0.8326, 0.9997], ["Si", 0.498, 0.0004, 0.9997], ["Si", 0.6681, 0.3357, 0.0002], ["Si", 0.8319, 0.6713, 0.9989], ["Si", 0.8321, 0.1681, 0.001], ["C", 0.1699, 0.6705, 0.0152], ["C", 0.3322, 0.0033, 0.0134], ["C", 0.1644, 0.1684, 0.0125], ["C", 0.3326, 0.4995, 0.0145], ["C", 0.5015, 0.8366, 0.0141], ["C", 0.4989, 0.3329, 0.0127], ["C", 0.6677, 0.6686, 0.0144], ["C", 0.8329, 0.0008, 0.0134], ["C", 0.665, 0.1676, 0.0137], ["C", 0.8342, 0.5048, 0.0132], ["C", 0.0004, 0.836, 0.013], ["C", 0.0001, 0.339, 0.0137], ["Si", 0.1673, 0.6672, 0.0562], ["Si", 0.3332, 0.001, 0.0552], ["Si", 0.1663, 0.1668, 0.0547], ["Si", 0.3332, 0.4996, 0.0555], ["Si", 0.5007, 0.8341, 0.0553], ["Si", 0.4994, 0.3328, 0.0548], ["Si", 0.6671, 0.6671, 0.0553], ["Si", 0.8333, 0.9997, 0.055], ["Si", 0.666, 0.1665, 0.0552], ["Si", 0.8332, 0.5011, 0.0552], ["Si", 0.9996, 0.834, 0.055], ["Si", 0.0004, 0.3345, 0.0554], ["C", 0.1667, 0.5, 0.069], ["C", 0.3333, 0.8333, 0.069], ["C", 0.1667, 1.0, 0.069], ["C", 0.3333, 0.3333, 0.069], ["C", 0.5, 0.6667, 0.069], ["C", 0.5, 0.1667, 0.069], ["C", 0.6667, 0.5, 0.069], ["C", 0.8333, 0.8333, 0.069], ["C", 0.6667, 1.0, 0.069], ["C", 0.8333, 0.3333, 0.069], ["C", 0.0, 0.6667, 0.069], ["C", 0.0, 0.1667, 0.069], ["Si", 0.1667, 0.5, 0.1106], ["Si", 0.3333, 0.8333, 0.1106], ["Si", 0.1667, 1.0, 0.1106], ["Si", 0.3333, 0.3333, 0.1106], ["Si", 0.5, 0.6667, 0.1106], ["Si", 0.5, 0.1667, 0.1106], ["Si", 0.6667, 0.5, 0.1106], ["Si", 0.8333, 0.8333, 0.1106], ["Si", 0.6667, 1.0, 0.1106], ["Si", 0.8333, 0.3333, 0.1106], ["Si", 0.0, 0.6667, 0.1106], ["Si", 0.0, 0.1667, 0.1106], ["C", 0.1667, 0.6667, 0.1244], ["C", 0.3333, 0.0, 0.1244], ["C", 0.1667, 0.1667, 0.1244], ["C", 0.3333, 0.5, 0.1244], ["C", 0.5, 0.8333, 0.1244], ["C", 0.5, 0.3333, 0.1244], ["C", 0.6667, 0.6667, 0.1244], ["C", 0.8333, 0.0, 0.1244], ["C", 0.6667, 0.1667, 0.1244], ["C", 0.8333, 0.5, 0.1244], ["C", 0.0, 0.8333, 0.1244], ["C", 0.0, 0.3333, 0.1244], ["Si", 0.1667, 0.6667, 0.1659], ["Si", 0.3333, 0.0, 0.1659], ["Si", 0.1667, 0.1667, 0.1659], ["Si", 0.3333, 0.5, 0.1659], ["Si", 0.5, 0.8333, 0.1659], ["Si", 0.5, 0.3333, 0.1659], ["Si", 0.6667, 0.6667, 0.1659], ["Si", 0.8333, 0.0, 0.1659], ["Si", 0.6667, 0.1667, 0.1659], ["Si", 0.8333, 0.5, 0.1659], ["Si", 0.0, 0.8333, 0.1659], ["Si", 0.0, 0.3333, 0.1659], ["C", 1.0, 0.5, 0.1795], ["C", 0.1667, 0.8333, 0.1795], ["C", 0.0, 0.0, 0.1795], ["C", 0.1667, 0.3333, 0.1795], ["C", 0.3333, 0.6667, 0.1795], ["C", 0.3333, 0.1667, 0.1795], ["C", 0.5, 0.5, 0.1795], ["C", 0.6667, 0.8333, 0.1795], ["C", 0.5, 1.0, 0.1795], ["C", 0.6667, 0.3333, 0.1795], ["C", 0.8333, 0.6667, 0.1795], ["C", 0.8333, 0.1667, 0.1795], ["Si", 1.0, 0.5, 0.2211], ["Si", 0.1667, 0.8333, 0.2211], ["Si", 0.0, 0.0, 0.2211], ["Si", 0.1667, 0.3333, 0.2211], ["Si", 0.3333, 0.6667, 0.2211], ["Si", 0.3333, 0.1667, 0.2211], ["Si", 0.5, 0.5, 0.2211], ["Si", 0.6667, 0.8333, 0.2211], ["Si", 0.5, 1.0, 0.2211], ["Si", 0.6667, 0.3333, 0.2211], ["Si", 0.8333, 0.6667, 0.2211], ["Si", 0.8333, 0.1667, 0.2211], ["C", 0.1667, 0.6667, 0.235], ["C", 0.3333, 0.0, 0.235], ["C", 0.1667, 0.1667, 0.235], ["C", 0.3333, 0.5, 0.235], ["C", 0.5, 0.8333, 0.235], ["C", 0.5, 0.3333, 0.235], ["C", 0.6667, 0.6667, 0.235], ["C", 0.8333, 0.0, 0.235], ["C", 0.6667, 0.1667, 0.235], ["C", 0.8333, 0.5, 0.235], ["C", 0.0, 0.8333, 0.235], ["C", 0.0, 0.3333, 0.235], ["H", 0.1667, 0.6667, 0.2585], ["H", 0.3333, 0.0, 0.2585], ["H", 0.1667, 0.1667, 0.2585], ["H", 0.3333, 0.5, 0.2585], ["H", 0.5, 0.8333, 0.2585], ["H", 0.5, 0.3333, 0.2585], ["H", 0.6667, 0.6667, 0.2585], ["H", 0.8333, 0.0, 0.2585], ["H", 0.6667, 0.1667, 0.2585], ["H", 0.8333, 0.5, 0.2585], ["H", 0.0, 0.8333, 0.2585], ["H", 0.0, 0.3333, 0.2585], ["Hf", 0.2188, 0.2406, 0.927], ["Hf", 0.9381, 0.9808, 0.7907], ["O", 0.6714, 0.3322, 0.6377], ["O", 0.6413, 0.8055, 0.6901], ["Hf", 0.3564, 0.0111, 0.9328], ["O", 0.5033, 0.5035, 0.6378], ["O", 0.6777, 0.2628, 0.8575], ["O", 0.0572, 0.688, 0.83], ["B", 0.6685, 0.2903, 0.9374], ["Hf", 0.1801, 0.6766, 0.6613], ["Hf", 0.9609, 0.7745, 0.8579], ["O", 0.4266, 0.9767, 0.8967], ["O", 0.1615, 0.735, 0.782], ["B", 0.3294, 0.704, 0.7155], ["B", 0.4463, 0.279, 0.7708], ["O", 0.9869, 0.9929, 0.9618], ["O", 0.9779, 0.2655, 0.6805], ["O", 0.3395, 0.6662, 0.9662], ["Hf", 0.4879, 0.3556, 0.6661], ["O", 0.5944, 0.6526, 0.8155], ["O", 0.1687, 0.5931, 0.704], ["O", 0.1513, 0.334, 0.9636], ["O", 0.9077, 0.8203, 0.8974], ["O", 0.5477, 0.776, 0.8638], ["B", 0.8991, 0.8461, 0.7167], ["O", 0.7819, 0.2997, 0.9203], ["O", 0.0245, 0.207, 0.915], ["O", 0.5927, 0.5696, 0.6991], ["O", 0.639, 0.7648, 0.9109], ["O", 0.482, 0.9991, 0.9642], ["O", 0.6873, 0.347, 0.9644], ["O", 0.848, 0.8216, 0.8239], ["B", 0.3219, 0.2897, 0.7254], ["O", 0.8625, 0.1977, 0.6363], ["O", 0.4165, 0.6357, 0.7136], ["O", 0.6555, 0.371, 0.691], ["O", 0.5013, 0.9979, 0.6361], ["O", 0.5027, 0.513, 0.9654], ["O", 0.8112, 0.4164, 0.7991], ["B", 0.2369, 0.5652, 0.8934], ["O", 0.0091, 0.3795, 0.7333], ["Hf", 0.8486, 0.4363, 0.8407], ["B", 0.7219, 0.6798, 0.8261], ["B", 0.6286, 0.8456, 0.8869], ["O", 0.68, 0.1156, 0.6869], ["O", 0.4413, 0.3313, 0.7434], ["O", 0.3564, 0.4355, 0.9177], ["Hf", 0.6292, 0.1308, 0.8897], ["O", 0.2194, 0.0594, 0.9086], ["O", 0.2596, 0.5153, 0.8682], ["O", 0.7036, 0.9944, 0.8899], ["Hf", 0.4099, 0.6337, 0.8338], ["O", 0.7581, 0.4763, 0.7533], ["O", 0.2984, 0.7248, 0.8215], ["B", 0.7135, 0.4104, 0.7798], ["O", 0.6618, 0.8184, 0.964], ["O", 0.3264, 0.1636, 0.7824], ["O", 0.2881, 0.435, 0.818], ["B", 0.2412, 0.0267, 0.7723], ["O", 0.0812, 0.4929, 0.9037], ["B", 0.0254, 0.5874, 0.901], ["Hf", 0.8334, 0.832, 0.936], ["O", 0.0039, 0.5042, 0.6395], ["O", 0.9806, 0.3622, 0.8449], ["O", 0.1614, 0.8228, 0.6386], ["O", 0.1399, 0.9696, 0.8592], ["O", 0.0262, 0.5415, 0.9642], ["O", 0.9211, 0.4913, 0.6997], ["Hf", 0.5588, 0.9256, 0.6698], ["O", 0.8376, 0.6852, 0.9627], ["O", 0.8358, 0.7714, 0.7408], ["O", 0.32, 0.7531, 0.7431], ["O", 0.9823, 0.9976, 0.6378], ["O", 0.569, 0.3372, 0.7871], ["Hf", 0.1311, 0.3072, 0.843], ["O", 0.9101, 0.7565, 0.694], ["O", 0.3128, 0.1581, 0.9617], ["O", 0.8844, 0.0723, 0.759], ["B", 0.1723, 0.7158, 0.8117], ["O", 0.3296, 0.6715, 0.6375], ["Hf", 0.8333, 0.8448, 0.6627], ["O", 0.0968, 0.96, 0.777], ["B", 0.999, 0.2547, 0.6515], ["O", 0.8391, 0.1794, 0.9656], ["O", 0.9294, 0.9777, 0.7041], ["O", 0.3392, 0.2989, 0.6958], ["B", 0.2609, 0.8133, 0.7607], ["O", 0.8235, 0.6873, 0.6379], ["B", 0.0889, 0.6802, 0.9509], ["Hf", 0.9922, 0.1845, 0.7254], ["O", 0.3024, 0.9576, 0.7572], ["O", 0.1858, 0.2349, 0.7366], ["B", 0.034, 0.4847, 0.7147], ["O", 0.0712, 0.6942, 0.9221], ["O", 0.9387, 0.5809, 0.8796], ["O", 0.2031, 0.2118, 0.8756], ["O", 0.0228, 0.1334, 0.8182], ["B", 0.1871, 0.0769, 0.8788], ["Hf", 0.4595, 0.6325, 0.9366], ["Hf", 0.7917, 0.3139, 0.6714], ["O", 0.1288, 0.3122, 0.6376], ["B", 0.5458, 0.6687, 0.7019], ["O", 0.5391, 0.2131, 0.9233], ["Hf", 0.9758, 0.323, 0.9378], ["Hf", 0.7661, 0.5603, 0.7164], ["O", 0.1689, 0.8142, 0.9647], ["O", 0.3302, 0.6744, 0.9097], ["O", 0.3644, 0.8103, 0.6899], ["O", 0.7597, 0.5931, 0.8422], ["O", 0.3607, 0.1933, 0.6386], ["O", 0.6724, 0.861, 0.6373]]}, "structure_after_r2scan": {"lattice_angstrom": [[9.228, 5.328, 0.0], [-9.228, 5.328, 0.0], [0.0, 0.0, 45.546]], "sites_fractional": [["Si", 0.0002, 0.5007, 0.602], ["Si", 0.1654, 0.8335, 0.6023], ["Si", 0.998, 0.9985, 0.6021], ["Si", 0.1601, 0.3283, 0.6017], ["Si", 0.3334, 0.667, 0.6011], ["Si", 0.3369, 0.1692, 0.6029], ["Si", 0.4998, 0.4996, 0.6025], ["Si", 0.6661, 0.837, 0.6006], ["Si", 0.4981, 0.9988, 0.6011], ["Si", 0.6664, 0.332, 0.6019], ["Si", 0.8306, 0.6678, 0.6019], ["Si", 0.8356, 0.1701, 0.5993], ["C", 0.1663, 0.6671, 0.588], ["C", 0.332, 0.0003, 0.5885], ["C", 0.1666, 0.1653, 0.589], ["C", 0.3303, 0.4972, 0.5893], ["C", 0.4988, 0.8327, 0.5873], ["C", 0.5019, 0.3347, 0.5879], ["C", 0.6645, 0.6681, 0.588], ["C", 0.8341, 0.0022, 0.5874], ["C", 0.6664, 0.1661, 0.5878], ["C", 0.8331, 0.5007, 0.5889], ["C", 0.9994, 0.8332, 0.5883], ["C", 0.0004, 0.3361, 0.5868], ["Si", 0.1663, 0.6666, 0.5465], ["Si", 0.3327, 1.0, 0.5468], ["Si", 0.1668, 0.1661, 0.547], ["Si", 0.3325, 0.4991, 0.5469], ["Si", 0.4996, 0.8329, 0.5461], ["Si", 0.5005, 0.3336, 0.5467], ["Si", 0.666, 0.6666, 0.5466], ["Si", 0.8336, 0.0002, 0.5461], ["Si", 0.6664, 0.1665, 0.5463], ["Si", 0.8333, 0.5002, 0.5468], ["Si", 0.0001, 0.8334, 0.5467], ["Si", 0.0004, 0.3343, 0.5459], ["C", 0.1667, 0.5, 0.5327], ["C", 0.3333, 0.8333, 0.5327], ["C", 0.1667, 1.0, 0.5327], ["C", 0.3333, 0.3333, 0.5327], ["C", 0.5, 0.6667, 0.5327], ["C", 0.5, 0.1667, 0.5327], ["C", 0.6667, 0.5, 0.5327], ["C", 0.8333, 0.8333, 0.5327], ["C", 0.6667, 1.0, 0.5327], ["C", 0.8333, 0.3333, 0.5327], ["C", 0.0, 0.6667, 0.5327], ["C", 0.0, 0.1667, 0.5327], ["Si", 0.1667, 0.5, 0.4911], ["Si", 0.3333, 0.8333, 0.4911], ["Si", 0.1667, 1.0, 0.4911], ["Si", 0.3333, 0.3333, 0.4911], ["Si", 0.5, 0.6667, 0.4911], ["Si", 0.5, 0.1667, 0.4911], ["Si", 0.6667, 0.5, 0.4911], ["Si", 0.8333, 0.8333, 0.4911], ["Si", 0.6667, 1.0, 0.4911], ["Si", 0.8333, 0.3333, 0.4911], ["Si", 0.0, 0.6667, 0.4911], ["Si", 0.0, 0.1667, 0.4911], ["C", 0.1667, 0.6667, 0.4773], ["C", 0.3333, 0.0, 0.4773], ["C", 0.1667, 0.1667, 0.4773], ["C", 0.3333, 0.5, 0.4773], ["C", 0.5, 0.8333, 0.4773], ["C", 0.5, 0.3333, 0.4773], ["C", 0.6667, 0.6667, 0.4773], ["C", 0.8333, 0.0, 0.4773], ["C", 0.6667, 0.1667, 0.4773], ["C", 0.8333, 0.5, 0.4773], ["C", 0.0, 0.8333, 0.4773], ["C", 0.0, 0.3333, 0.4773], ["Si", 0.1667, 0.6667, 0.4358], ["Si", 0.3333, 0.0, 0.4358], ["Si", 0.1667, 0.1667, 0.4358], ["Si", 0.3333, 0.5, 0.4358], ["Si", 0.5, 0.8333, 0.4358], ["Si", 0.5, 0.3333, 0.4358], ["Si", 0.6667, 0.6667, 0.4358], ["Si", 0.8333, 0.0, 0.4358], ["Si", 0.6667, 0.1667, 0.4358], ["Si", 0.8333, 0.5, 0.4358], ["Si", 0.0, 0.8333, 0.4358], ["Si", 0.0, 0.3333, 0.4358], ["C", 1.0, 0.5, 0.4221], ["C", 0.1667, 0.8333, 0.4221], ["C", 0.0, 0.0, 0.4221], ["C", 0.1667, 0.3333, 0.4221], ["C", 0.3333, 0.6667, 0.4221], ["C", 0.3333, 0.1667, 0.4221], ["C", 0.5, 0.5, 0.4221], ["C", 0.6667, 0.8333, 0.4221], ["C", 0.5, 1.0, 0.4221], ["C", 0.6667, 0.3333, 0.4221], ["C", 0.8333, 0.6667, 0.4221], ["C", 0.8333, 0.1667, 0.4221], ["Si", 1.0, 0.5, 0.3806], ["Si", 0.1667, 0.8333, 0.3806], ["Si", 0.0, 0.0, 0.3806], ["Si", 0.1667, 0.3333, 0.3806], ["Si", 0.3333, 0.6667, 0.3806], ["Si", 0.3333, 0.1667, 0.3806], ["Si", 0.5, 0.5, 0.3806], ["Si", 0.6667, 0.8333, 0.3806], ["Si", 0.5, 1.0, 0.3806], ["Si", 0.6667, 0.3333, 0.3806], ["Si", 0.8333, 0.6667, 0.3806], ["Si", 0.8333, 0.1667, 0.3806], ["C", 0.1667, 0.6667, 0.3667], ["C", 0.3333, 0.0, 0.3667], ["C", 0.1667, 0.1667, 0.3667], ["C", 0.3333, 0.5, 0.3667], ["C", 0.5, 0.8333, 0.3667], ["C", 0.5, 0.3333, 0.3667], ["C", 0.6667, 0.6667, 0.3667], ["C", 0.8333, 0.0, 0.3667], ["C", 0.6667, 0.1667, 0.3667], ["C", 0.8333, 0.5, 0.3667], ["C", 0.0, 0.8333, 0.3667], ["C", 0.0, 0.3333, 0.3667], ["H", 0.1667, 0.6667, 0.3432], ["H", 0.3333, 0.0, 0.3432], ["H", 0.1667, 0.1667, 0.3432], ["H", 0.3333, 0.5, 0.3432], ["H", 0.5, 0.8333, 0.3432], ["H", 0.5, 0.3333, 0.3432], ["H", 0.6667, 0.6667, 0.3432], ["H", 0.8333, 0.0, 0.3432], ["H", 0.6667, 0.1667, 0.3432], ["H", 0.8333, 0.5, 0.3432], ["H", 0.0, 0.8333, 0.3432], ["H", 0.0, 0.3333, 0.3432], ["Si", 0.0038, 0.5057, 0.0017], ["Si", 0.1676, 0.8303, 0.0017], ["Si", 0.9982, 0.9983, 0.9983], ["Si", 0.166, 0.333, 0.0001], ["Si", 0.3366, 0.6649, 0.0008], ["Si", 0.3302, 0.1646, 0.9984], ["Si", 0.5017, 0.4995, 0.0004], ["Si", 0.6657, 0.8298, 0.9996], ["Si", 0.499, 0.9974, 1.0], ["Si", 0.6682, 0.332, 0.9998], ["Si", 0.8321, 0.6677, 0.999], ["Si", 0.8315, 0.1641, 0.001], ["C", 0.1699, 0.667, 0.015], ["C", 0.3322, 0.9995, 0.0133], ["C", 0.165, 0.1653, 0.0127], ["C", 0.3329, 0.4969, 0.0143], ["C", 0.5015, 0.8331, 0.0139], ["C", 0.4996, 0.33, 0.0126], ["C", 0.6678, 0.6657, 0.0143], ["C", 0.8331, 0.9978, 0.0135], ["C", 0.6654, 0.1651, 0.0138], ["C", 0.8339, 0.5013, 0.013], ["C", 0.0009, 0.833, 0.013], ["C", 1.0, 0.3355, 0.0136], ["Si", 0.1674, 0.6666, 0.056], ["Si", 0.333, 0.0002, 0.0551], ["Si", 0.1663, 0.1662, 0.0547], ["Si", 0.3332, 0.4992, 0.0553], ["Si", 0.5007, 0.8334, 0.0552], ["Si", 0.4995, 0.3322, 0.0547], ["Si", 0.6671, 0.6667, 0.0552], ["Si", 0.8331, 0.9991, 0.0549], ["Si", 0.666, 0.1661, 0.0552], ["Si", 0.8331, 0.5004, 0.0551], ["Si", 0.9998, 0.8335, 0.0549], ["Si", 0.0002, 0.3341, 0.0553], ["C", 0.1667, 0.5, 0.069], ["C", 0.3333, 0.8333, 0.069], ["C", 0.1667, 1.0, 0.069], ["C", 0.3333, 0.3333, 0.069], ["C", 0.5, 0.6667, 0.069], ["C", 0.5, 0.1667, 0.069], ["C", 0.6667, 0.5, 0.069], ["C", 0.8333, 0.8333, 0.069], ["C", 0.6667, 1.0, 0.069], ["C", 0.8333, 0.3333, 0.069], ["C", 0.0, 0.6667, 0.069], ["C", 0.0, 0.1667, 0.069], ["Si", 0.1667, 0.5, 0.1106], ["Si", 0.3333, 0.8333, 0.1106], ["Si", 0.1667, 1.0, 0.1106], ["Si", 0.3333, 0.3333, 0.1106], ["Si", 0.5, 0.6667, 0.1106], ["Si", 0.5, 0.1667, 0.1106], ["Si", 0.6667, 0.5, 0.1106], ["Si", 0.8333, 0.8333, 0.1106], ["Si", 0.6667, 1.0, 0.1106], ["Si", 0.8333, 0.3333, 0.1106], ["Si", 0.0, 0.6667, 0.1106], ["Si", 0.0, 0.1667, 0.1106], ["C", 0.1667, 0.6667, 0.1244], ["C", 0.3333, 0.0, 0.1244], ["C", 0.1667, 0.1667, 0.1244], ["C", 0.3333, 0.5, 0.1244], ["C", 0.5, 0.8333, 0.1244], ["C", 0.5, 0.3333, 0.1244], ["C", 0.6667, 0.6667, 0.1244], ["C", 0.8333, 0.0, 0.1244], ["C", 0.6667, 0.1667, 0.1244], ["C", 0.8333, 0.5, 0.1244], ["C", 0.0, 0.8333, 0.1244], ["C", 0.0, 0.3333, 0.1244], ["Si", 0.1667, 0.6667, 0.1659], ["Si", 0.3333, 0.0, 0.1659], ["Si", 0.1667, 0.1667, 0.1659], ["Si", 0.3333, 0.5, 0.1659], ["Si", 0.5, 0.8333, 0.1659], ["Si", 0.5, 0.3333, 0.1659], ["Si", 0.6667, 0.6667, 0.1659], ["Si", 0.8333, 0.0, 0.1659], ["Si", 0.6667, 0.1667, 0.1659], ["Si", 0.8333, 0.5, 0.1659], ["Si", 0.0, 0.8333, 0.1659], ["Si", 0.0, 0.3333, 0.1659], ["C", 1.0, 0.5, 0.1795], ["C", 0.1667, 0.8333, 0.1795], ["C", 0.0, 0.0, 0.1795], ["C", 0.1667, 0.3333, 0.1795], ["C", 0.3333, 0.6667, 0.1795], ["C", 0.3333, 0.1667, 0.1795], ["C", 0.5, 0.5, 0.1795], ["C", 0.6667, 0.8333, 0.1795], ["C", 0.5, 1.0, 0.1795], ["C", 0.6667, 0.3333, 0.1795], ["C", 0.8333, 0.6667, 0.1795], ["C", 0.8333, 0.1667, 0.1795], ["Si", 1.0, 0.5, 0.2211], ["Si", 0.1667, 0.8333, 0.2211], ["Si", 0.0, 0.0, 0.2211], ["Si", 0.1667, 0.3333, 0.2211], ["Si", 0.3333, 0.6667, 0.2211], ["Si", 0.3333, 0.1667, 0.2211], ["Si", 0.5, 0.5, 0.2211], ["Si", 0.6667, 0.8333, 0.2211], ["Si", 0.5, 1.0, 0.2211], ["Si", 0.6667, 0.3333, 0.2211], ["Si", 0.8333, 0.6667, 0.2211], ["Si", 0.8333, 0.1667, 0.2211], ["C", 0.1667, 0.6667, 0.235], ["C", 0.3333, 0.0, 0.235], ["C", 0.1667, 0.1667, 0.235], ["C", 0.3333, 0.5, 0.235], ["C", 0.5, 0.8333, 0.235], ["C", 0.5, 0.3333, 0.235], ["C", 0.6667, 0.6667, 0.235], ["C", 0.8333, 0.0, 0.235], ["C", 0.6667, 0.1667, 0.235], ["C", 0.8333, 0.5, 0.235], ["C", 0.0, 0.8333, 0.235], ["C", 0.0, 0.3333, 0.235], ["H", 0.1667, 0.6667, 0.2585], ["H", 0.3333, 0.0, 0.2585], ["H", 0.1667, 0.1667, 0.2585], ["H", 0.3333, 0.5, 0.2585], ["H", 0.5, 0.8333, 0.2585], ["H", 0.5, 0.3333, 0.2585], ["H", 0.6667, 0.6667, 0.2585], ["H", 0.8333, 0.0, 0.2585], ["H", 0.6667, 0.1667, 0.2585], ["H", 0.8333, 0.5, 0.2585], ["H", 0.0, 0.8333, 0.2585], ["H", 0.0, 0.3333, 0.2585], ["Hf", 0.213, 0.2225, 0.9278], ["Hf", 0.9323, 0.952, 0.7911], ["O", 0.6681, 0.3235, 0.6381], ["O", 0.6277, 0.7755, 0.6887], ["Hf", 0.3584, 0.0012, 0.9334], ["O", 0.5005, 0.495, 0.6382], ["O", 0.6853, 0.2461, 0.8579], ["O", 0.054, 0.658, 0.8307], ["B", 0.6682, 0.28, 0.9373], ["Hf", 0.1753, 0.6707, 0.6609], ["Hf", 0.959, 0.7523, 0.8593], ["O", 0.4282, 0.9633, 0.8977], ["O", 0.154, 0.6964, 0.7826], ["B", 0.3146, 0.6702, 0.7142], ["B", 0.4372, 0.2339, 0.7697], ["O", 0.9891, 0.9888, 0.9619], ["O", 0.9688, 0.2412, 0.6807], ["O", 0.3389, 0.6601, 0.9655], ["Hf", 0.4841, 0.3419, 0.666], ["O", 0.5939, 0.6221, 0.8152], ["O", 0.1548, 0.5677, 0.7022], ["O", 0.1498, 0.325, 0.9637], ["O", 0.9049, 0.8024, 0.8978], ["O", 0.5529, 0.7516, 0.8625], ["B", 0.8854, 0.8163, 0.7164], ["O", 0.7817, 0.2865, 0.9205], ["O", 0.0174, 0.1875, 0.9157], ["O", 0.5816, 0.5403, 0.6985], ["O", 0.6379, 0.7492, 0.9108], ["O", 0.4863, 0.9944, 0.9645], ["O", 0.6873, 0.3396, 0.964], ["O", 0.8453, 0.7961, 0.8247], ["B", 0.3145, 0.2533, 0.7249], ["O", 0.8584, 0.1928, 0.6361], ["O", 0.3996, 0.6008, 0.7103], ["O", 0.6414, 0.3405, 0.692], ["O", 0.5009, 0.9915, 0.6366], ["O", 0.5047, 0.5068, 0.9653], ["O", 0.8041, 0.3849, 0.799], ["B", 0.2403, 0.544, 0.8926], ["O", 0.0116, 0.3558, 0.7329], ["Hf", 0.8554, 0.4179, 0.8401], ["B", 0.7214, 0.6527, 0.8264], ["B", 0.6284, 0.8252, 0.886], ["O", 0.6692, 0.0841, 0.687], ["O", 0.4334, 0.2908, 0.7428], ["O", 0.3474, 0.4184, 0.9186], ["Hf", 0.6318, 0.1164, 0.8902], ["O", 0.2146, 0.0394, 0.9097], ["O", 0.2616, 0.4887, 0.8679], ["O", 0.6997, 0.9745, 0.8885], ["Hf", 0.4099, 0.606, 0.8335], ["O", 0.7458, 0.4525, 0.7545], ["O", 0.2963, 0.6968, 0.8219], ["B", 0.7038, 0.3753, 0.78], ["O", 0.6645, 0.8152, 0.9637], ["O", 0.3163, 0.1181, 0.7808], ["O", 0.2905, 0.4073, 0.8174], ["B", 0.2261, 0.9825, 0.7709], ["O", 0.0857, 0.4763, 0.9034], ["B", 0.0322, 0.5726, 0.9011], ["Hf", 0.8339, 0.8259, 0.9364], ["O", 0.0094, 0.5015, 0.6387], ["O", 0.9853, 0.3405, 0.8435], ["O", 0.1608, 0.8193, 0.6384], ["O", 0.1406, 0.9449, 0.8605], ["O", 0.0259, 0.5345, 0.964], ["O", 0.9048, 0.4565, 0.701], ["Hf", 0.544, 0.8973, 0.6688], ["O", 0.8391, 0.681, 0.9628], ["O", 0.8207, 0.7425, 0.7406], ["O", 0.3044, 0.706, 0.743], ["O", 0.9766, 0.9873, 0.638], ["O", 0.5595, 0.286, 0.7861], ["Hf", 0.1329, 0.2819, 0.8424], ["O", 0.8972, 0.7288, 0.6938], ["O", 0.3129, 0.1507, 0.962], ["O", 0.8834, 0.0488, 0.7597], ["B", 0.1684, 0.6839, 0.8123], ["O", 0.3334, 0.6761, 0.6376], ["Hf", 0.829, 0.8307, 0.6625], ["O", 0.0826, 0.9196, 0.7764], ["B", 0.994, 0.2434, 0.6516], ["O", 0.8365, 0.1701, 0.9657], ["O", 0.9181, 0.9504, 0.7043], ["O", 0.3322, 0.2691, 0.6954], ["B", 0.2473, 0.7698, 0.7601], ["O", 0.823, 0.6781, 0.6375], ["B", 0.0927, 0.6722, 0.9507], ["Hf", 0.9874, 0.1578, 0.7256], ["O", 0.2827, 0.9111, 0.755], ["O", 0.178, 0.197, 0.7362], ["B", 0.0255, 0.4563, 0.714], ["O", 0.0827, 0.6833, 0.9214], ["O", 0.9399, 0.5616, 0.8804], ["O", 0.1973, 0.1872, 0.876], ["O", 0.0269, 0.1055, 0.8179], ["B", 0.1832, 0.0532, 0.8798], ["Hf", 0.4573, 0.6204, 0.9365], ["Hf", 0.7751, 0.2829, 0.6722], ["O", 0.1244, 0.3046, 0.6377], ["B", 0.5327, 0.6385, 0.7], ["O", 0.5389, 0.2032, 0.923], ["Hf", 0.9759, 0.3104, 0.9381], ["Hf", 0.7548, 0.5314, 0.717], ["O", 0.1686, 0.8072, 0.9644], ["O", 0.3348, 0.6586, 0.9075], ["O", 0.354, 0.7885, 0.6908], ["O", 0.7605, 0.5675, 0.8426], ["O", 0.3561, 0.1837, 0.6381], ["O", 0.6717, 0.8525, 0.6371]]}, "definitions": "The barrier for holes is the channel's valence edge less the insulator's, and that for electrons is the insulator's conduction edge less the channel's. By our own rule, the glass's valence edge passes over one filled level for every 20 anions, which in oxides usually puts it 0.2 to 0.7 eV under the highest, and with nitrogen can put it further. Its conduction edge passes over up to as many empty levels that are spread over fewer than ten atoms.", "run_times": ["r²SCAN and HSE06 on the channel's crystal (8 atoms): 8 s on 16 vCPUs (Intel Xeon).", "melt, quench and vibrations of the glass with PET-MAD, 6 runs (110 atoms): 899 to 1,088 s each on 4 vCPUs (Intel Xeon).", "r²SCAN relaxation of the glass in the DFT code, 6 runs (110 atoms): 247 to 1,365 s each on 16 vCPUs (AMD EPYC, Intel Xeon).", "levels of the glass in the DFT code, once with HSE06 and twice with dielectric-dependent PBE0, 6 runs (110 atoms): 320 to 625 s each on 16 vCPUs (AMD EPYC, Intel Xeon).", "melt and quench of the insulator on the channel with PET-MAD, 10 runs (279 atoms): 681 to 1,818 s each on 16 vCPUs (AMD EPYC, Intel Xeon).", "r²SCAN relaxation of the stack in the DFT code, 10 runs (375 atoms): 219 to 516 s each on 16 vCPUs (AMD EPYC)."]}